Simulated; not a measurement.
{"formula": "Cs9InO4", "space_group": "I4/mcm", "property": "electric field gradients and quadrupole couplings", "method": {"name": "r²SCAN+rVV10", "program": "dft", "known_error": "In our tests on 74 crystals, none a known magnet or with a U, 83 quadrupole couplings lay typically 10% from the measured ones, but small ones can be far off, and in four salts with nearly degenerate d orbitals Fe's Mössbauer splittings were mostly 1.6 to 3 times too large."}, "notes": ["The gradients are for atoms at rest. Vzz is the tensor's principal value of largest size. A coupling is the size of eQVzz/h, for the isotope's tabulated quadrupole moment Q (Stone, IAEA, INDC(NDS)-0833, 2021). A site's number counts its element's sites in the structure's order.", "Spin–orbit coupling is left out, which can move the gradients at and beside In. In our tests it moved some heavy elements' by next to nothing, and Bi's in Bi₂Se₃ by over half.", "The gradients are those of the magnetic state, whose order, uneven filling of the orbitals or slight distortion can give a site a gradient or an asymmetry that the structure's symmetry forbids. Where it makes a site's atoms differ, the largest is given. An NQR line leaves out the hyperfine field of that order, which would split it."], "caution": "Some of these results are doubtful; see the notes after them.", "structure": {"cell": {"a": 15.634, "c": 12.83}, "sites": [["Cs", "4c", 0, 0, 0], ["Cs", "8h", 0.0798, 0.5798, 0], ["Cs", "8h", 0.3331, 0.8331, 0], ["Cs", "16j", 0.2738, 0, 0.25], ["In", "4b", 0, 0.5, 0.25], ["O", "16l", 0.0751, 0.5751, 0.3476]], "relaxed_in": "r²SCAN+rVV10", "starting_structure": "a calculated one from the Open Quantum Materials Database"}, "values": {"sites": {"Cs1": {"Vzz_1e21_V_per_m2": 5.86, "asymmetry": 0.0, "isotope": "133Cs", "quadrupole_coupling_size_MHz": 0.486, "highest_NQR_line_MHz": 0.104}, "Cs2": {"Vzz_1e21_V_per_m2": 2.3, "asymmetry": 0.57, "isotope": "133Cs", "quadrupole_coupling_size_MHz": 0.191, "highest_NQR_line_MHz": 0.039}, "Cs3": {"Vzz_1e21_V_per_m2": 14.1, "asymmetry": 0.5, "isotope": "133Cs", "quadrupole_coupling_size_MHz": 1.17, "highest_NQR_line_MHz": 0.244}, "Cs4": {"Vzz_1e21_V_per_m2": -11.3, "asymmetry": 0.94, "isotope": "133Cs", "quadrupole_coupling_size_MHz": 0.934, "highest_NQR_line_MHz": 0.181}, "In": {"Vzz_1e21_V_per_m2": -2.41, "asymmetry": 0.0, "Vzz_axis": "along c", "isotope": "115In", "quadrupole_coupling_size_MHz": 45.1, "highest_NQR_line_MHz": 7.51}, "O": {"Vzz_1e21_V_per_m2": 5.89, "asymmetry": 0.11, "isotope": "17O", "quadrupole_coupling_size_MHz": 3.64, "highest_NQR_line_MHz": 1.09}}}, "ground_state": {"method": "r²SCAN+rVV10", "program": "dft", "energy_above_hull_meV_per_atom": 0, "magnetic_order": "antiferromagnetic"}, "notes_on_the_results": {"notes": ["By Löwdin's projections, In's p orbital along the axis of Vzz holds 0.45 electrons, and the two across it 0.45 each on average. These counts move charge from anions to cations, so they compare only between sites with like neighbours, and to about 0.03 electron. In our tests an imbalance of under 0.2 electron followed the gradient poorly.", "At Cs1, Cs2, Cs3, Cs4 and O, a coarser mesh of k-points may change the gradient by up to a quarter, or by 0.04 × 10²¹ V/m² where it is small.", "Where the asymmetry is near 1, Vzz's sign and axis say little.", "The remaining notes are on the crystal's structure and ground state.", "Each spin is spread over several atoms or lies between them. The spin density's absolute value adds up to 1.83 μB per formula unit, and the moments within atomic spheres, without their signs, to 0.03. The state that counts as parallel spins has a net moment of 0.92 μB per formula unit, though part of that state's own spin density is opposed, so that its absolute value adds up to 1.31. DFT often gives a metal weak moments that the real one lacks, so this one's may not be real.", "The ground state's bands, in r²SCAN+rVV10, touch or overlap only slightly, and that functional can close a real gap."]}, "run_times": {"this_property": ["r²SCAN+rVV10 single point with electric field gradients, 3 runs (28 atoms, spin-polarised): from 8.6 min to 13 min (both of those: 32 k-points) on 16 vCPUs (Intel Xeon), summing to 30 min.", "r²SCAN+rVV10 single point (28 atoms, 4×4×4 k-mesh, spin-polarised): 7.9 min on 16 vCPUs (Intel Xeon).", "Together these used 10 vCPU-hours."]}}